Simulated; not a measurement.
{"material": "amorphous Hf₅₉Zr₄₁ oxide", "family": "amorphous high-κ oxides", "design": {"base": "Hf", "second": "Zr", "second_percent": 41, "third": null, "third_percent": 0, "fourth": null, "fourth_percent": 0, "nitrogen": 0}, "nominal_atomic_percent": {"Hf": 19.67, "O": 66.67, "Zr": 13.67}, "method": "One cell of this glass, which learned potentials quenched from the melt and DFT then relaxed. One cell's values scatter about the glass's. Springs kept the hot anions from pairing. So fast a quench leaves more disorder than a real glass has, and the composition may really crystallise or unmix. VASP then calculated the cells in r²SCAN+rVV10 at one k-point, without spin. A cell counts as relaxed if no force is over 0.15 eV/Å. A learned potential proposes how the ions follow a strain or a field, and directions in which it slides are pinned. That can leave one cell's modulus a fifth too high. The moduli are Voigt's averages, an upper bound. Neighbours are counted within 1.32 times the cation's usual distance to its three nearest anions, and their means are over the cations. The mean bond length averages each kind of bond's median. The formation energy is from the elements' crystals and molecules, whose runs had their own cutoff and k-meshes, with no correction. The electrons' responses are plain r²SCAN's. The spectrum is of independent electrons on a finer mesh, with the empty bands raised by HSE06's shift. Tauc's line is fitted where α is 30,000 to 200,000 per cm, and no gap is given where it ends well below the cells' lowest transitions. The index is at 633 nm, from ε∞ in a finite field, with that spectrum's dispersion.", "check_against_measurements": {"summary": "Against measurements on dense films and bulk glasses of oxides and oxynitrides, this method's mean error, and its root-mean-square error in a change, were: density 1% low and 5% (45 cases); Young's modulus 18% low and 21% (29 cases); index 1% high and 3% (34 cases); dielectric constant κ 3% low and 37% (76 cases); Tauc gap 13% low and 23% (31 cases, and 1 with no value). Over amorphous materials of all sorts, they were 1% high and 2% for 50 bond lengths, and 1% high and 13% for 53 coordination numbers. No formation energy or thermal conductivity was compared.", "properties": {"density": {"bar": "met", "least_change_taken_as_resolved": "12%"}, "Young's modulus": {"bar": "missed, with an error in a change of 21% (23% among films), against a bar of 11% and 64% for predicting no change", "least_change_taken_as_resolved": "26%"}, "refractive index": {"bar": "missed, with an error in a change of 4.1% among films, against a bar of 3.5% and 19% for predicting no change", "least_change_taken_as_resolved": "7%"}, "dielectric constant κ": {"bar": "missed, with an error in a change of 37% (45% among films), against a bar of 15% and 90% for predicting no change", "least_change_taken_as_resolved": "57%"}, "Tauc gap": {"bar": "missed, with an error in a change of 23%, against a bar of 9% and 39% for predicting no change", "least_change_taken_as_resolved": "26%"}, "mean bond length": {"bar": "missed, with an error in a change of 2.7% among films, against a bar of 2% and 22% for predicting no change", "least_change_taken_as_resolved": "4%"}, "mean coordination number": {"bar": "missed, with an error in a change of 13% (15% among films), against a bar of 10% and 69% for predicting no change", "least_change_taken_as_resolved": "17%"}}}, "known_limit": "In the comparison with measurements, five of nine films with much La or Zr had a calculated κ of 1.6 to 1.8 times the measured one, though two of LaLuO₃ had a third too little. So a rise in κ that comes from adding either may not be real.", "atoms_in_the_cell": {"Hf": 20, "O": 68, "Zr": 14}, "density_g_per_cm3": 7.888, "youngs_modulus_gpa": 153.522, "mean_coordination": 6.559, "mean_bond_length_angstrom": 2.126, "formation_energy_ev_per_atom": -3.722, "static_dielectric_constant": 20.312, "refractive_index": 2.139, "tauc_gap_ev": 5.239, "bulk_modulus_gpa": 154.662, "shear_modulus_gpa": 57.518, "electronic_dielectric_constant": 4.434, "hse06_gap_between_levels_at_gamma_ev": 5.162, "failures": [], "structure_from_the_learned_potential": {"cubic_cell_side_angstrom": 10.791, "positions_angstrom": {"Hf": [[1.56, 1.063, 8.418], [2.613, 9.55, 6.179], [4.681, 10.633, 8.688], [1.197, 4.662, 2.873], [7.528, 10.051, 1.42], [3.678, 4.874, 0.81], [9.381, 6.907, 3.277], [4.637, 1.233, 5.65], [5.871, 8.58, 4.258], [4.338, 5.353, 5.25], [5.086, 7.925, 0.726], [2.74, 10.18, 0.647], [6.962, 2.292, 0.175], [10.441, 9.923, 2.98], [0.537, 6.475, 6.279], [7.857, 0.026, 8.731], [1.435, 4.39, 8.963], [2.02, 3.18, 5.878], [7.229, 7.643, 8.953], [8.713, 8.633, 6.103]], "O": [[1.184, 9.923, 7.567], [8.38, 0.585, 10.675], [8.842, 3.212, 10.588], [3.695, 4.475, 9.608], [4.312, 7.205, 4.373], [6.038, 4.777, 4.39], [0.686, 8.234, 2.277], [3.278, 8.572, 1.846], [10.572, 5.777, 1.897], [4.412, 9.529, 10.462], [8.784, 9.029, 9.102], [8.169, 6.081, 1.508], [5.938, 9.075, 2.372], [9.007, 3.929, 6.573], [0.838, 0.246, 1.451], [9.913, 8.711, 4.501], [0.57, 3.281, 4.259], [5.245, 6.038, 1.606], [3.272, 0.676, 2.135], [4.214, 5.647, 7.219], [0.796, 2.508, 9.762], [1.597, 8.891, 10.36], [5.447, 7.058, 9.555], [2.817, 3.372, 2.165], [6.147, 0.883, 1.511], [10.206, 4.684, 9.008], [1.007, 4.648, 6.841], [1.442, 5.013, 0.169], [6.391, 9.557, 8.147], [2.624, 4.753, 4.552], [3.018, 0.652, 9.792], [2.191, 7.556, 5.858], [5.644, 1.857, 4.105], [7.273, 9.562, 5.112], [9.4, 6.522, 5.447], [10.756, 0.868, 4.017], [3.355, 6.835, 10.712], [8.883, 8.776, 2.209], [0.661, 6.355, 4.134], [0.618, 1.831, 6.711], [0.103, 2.814, 1.862], [6.385, 3.481, 9.457], [8.024, 5.876, 9.535], [10.735, 0.162, 9.505], [4.5, 9.977, 5.201], [2.604, 2.946, 7.933], [7.427, 7.194, 6.936], [4.181, 3.351, 6.013], [7.645, 3.1, 2.056], [8.68, 4.699, 3.75], [10.327, 7.865, 7.324], [3.229, 0.5, 7.135], [5.331, 3.52, 1.188], [9.034, 0.618, 2.219], [10.439, 7.224, 10.375], [6.952, 8.663, 0.072], [6.593, 4.527, 7.176], [8.458, 1.94, 8.203], [5.425, 1.604, 7.465], [7.324, 6.989, 3.98], [2.533, 6.089, 2.237], [8.318, 1.92, 4.853], [1.67, 6.481, 8.494], [1.796, 9.619, 4.255], [2.832, 1.674, 4.622], [6.157, 0.817, 9.708], [8.992, 10.547, 6.929], [3.765, 8.823, 7.808]], "Zr": [[8.231, 4.004, 8.483], [9.217, 2.537, 3.267], [1.55, 1.598, 2.996], [2.282, 7.746, 3.65], [9.421, 1.721, 6.422], [4.748, 1.982, 2.433], [3.612, 7.003, 8.597], [9.591, 5.458, 0.052], [7.76, 5.306, 5.607], [6.858, 4.972, 2.47], [10.269, 1.561, 0.191], [0.033, 8.89, 8.997], [4.87, 3.633, 8.037], [1.411, 7.134, 0.662]]}}, "structure_relaxed_by_dft": {"cubic_cell_side_angstrom": 10.77, "positions_angstrom": {"Hf": [[1.559, 1.064, 8.411], [2.6, 9.553, 6.158], [4.669, 10.606, 8.673], [1.197, 4.641, 2.869], [7.506, 10.04, 1.41], [3.663, 4.865, 0.813], [9.38, 6.906, 3.255], [4.647, 1.231, 5.648], [5.851, 8.555, 4.248], [4.34, 5.329, 5.255], [5.077, 7.909, 0.73], [2.741, 10.171, 0.647], [6.945, 2.295, 0.166], [10.413, 9.91, 2.975], [0.523, 6.459, 6.253], [7.841, 0.029, 8.702], [1.439, 4.373, 8.955], [2.022, 3.177, 5.873], [7.215, 7.625, 8.935], [8.697, 8.61, 6.09]], "O": [[1.183, 9.911, 7.562], [8.361, 0.578, 10.643], [8.829, 3.202, 10.562], [3.679, 4.468, 9.596], [4.302, 7.18, 4.379], [6.024, 4.755, 4.362], [0.645, 8.188, 2.29], [3.255, 8.561, 1.845], [10.553, 5.752, 1.884], [4.391, 9.488, 10.429], [8.766, 9.006, 9.059], [8.155, 6.093, 1.498], [5.918, 9.06, 2.362], [9.011, 3.93, 6.549], [0.84, 0.221, 1.468], [9.899, 8.694, 4.496], [0.591, 3.264, 4.266], [5.223, 6.029, 1.614], [3.272, 0.695, 2.118], [4.183, 5.64, 7.218], [0.791, 2.51, 9.75], [1.596, 8.876, 10.35], [5.437, 7.036, 9.542], [2.819, 3.373, 2.179], [6.14, 0.885, 1.514], [10.189, 4.68, 8.982], [1.039, 4.652, 6.844], [1.452, 4.995, 0.18], [6.375, 9.528, 8.126], [2.623, 4.757, 4.55], [3.017, 0.658, 9.779], [2.157, 7.57, 5.83], [5.653, 1.837, 4.1], [7.264, 9.539, 5.088], [9.373, 6.521, 5.429], [10.703, 0.873, 4.043], [3.35, 6.819, 10.709], [8.857, 8.767, 2.208], [0.649, 6.33, 4.126], [0.63, 1.833, 6.712], [0.114, 2.802, 1.871], [6.376, 3.476, 9.428], [8.003, 5.854, 9.509], [10.716, 0.153, 9.507], [4.487, 9.952, 5.193], [2.614, 2.933, 7.928], [7.403, 7.173, 6.913], [4.184, 3.334, 6.002], [7.617, 3.098, 2.044], [8.685, 4.688, 3.729], [10.316, 7.855, 7.297], [3.227, 0.509, 7.124], [5.318, 3.515, 1.156], [9.02, 0.622, 2.198], [10.407, 7.206, 10.355], [6.941, 8.647, 0.064], [6.574, 4.51, 7.135], [8.458, 1.933, 8.17], [5.433, 1.591, 7.463], [7.302, 6.959, 3.951], [2.523, 6.078, 2.24], [8.278, 1.946, 4.836], [1.651, 6.492, 8.513], [1.79, 9.632, 4.212], [2.832, 1.655, 4.632], [6.141, 0.805, 9.7], [8.985, 10.527, 6.903], [3.752, 8.811, 7.778]], "Zr": [[8.228, 3.995, 8.451], [9.183, 2.553, 3.252], [1.554, 1.572, 3.024], [2.275, 7.727, 3.64], [9.419, 1.704, 6.38], [4.747, 1.996, 2.433], [3.599, 7.001, 8.599], [9.566, 5.435, 0.054], [7.746, 5.288, 5.582], [6.844, 4.982, 2.457], [10.248, 1.545, 0.202], [0.04, 8.86, 8.98], [4.861, 3.627, 8.031], [1.4, 7.121, 0.664]]}}, "run_times": ["melt and quench on the learned potential PET-MAD-S 1.6 (with VASP's single points, to correct its pressure), 5 runs (99 to 102 atoms): 4,245 to 8,058 s each on 4 vCPUs (AMD EPYC, Intel Xeon).", "r²SCAN+rVV10 relaxation in VASP, 6 runs (99 to 102 atoms): 340 to 834 s each on 16 vCPUs (AMD EPYC, Intel Xeon).", "r²SCAN response to a field in VASP, 4 runs (102 atoms): 1,096 to 2,165 s each on 16 vCPUs (AMD EPYC, Intel Xeon).", "r²SCAN+rVV10 force constants in VASP, 4 runs (102 atoms): 559 to 1,172 s each on 16 vCPUs (AMD EPYC, Intel Xeon).", "r²SCAN+rVV10 elastic constants in VASP, 6 runs (99 to 102 atoms): 813 to 1,940 s each on 16 vCPUs (AMD EPYC, Intel Xeon).", "HSE06 levels in VASP, 4 runs (102 atoms): 239 to 443 s each on 16 vCPUs (AMD EPYC).", "r²SCAN optical spectrum in VASP, 4 runs (102 atoms): 602 to 959 s each on 16 vCPUs (AMD EPYC, Intel Xeon).", "melt and quench on the learned potential PET-MAD-S 1.6 (102 atoms): 8,757 s on 4 vCPUs (AMD EPYC)."]}